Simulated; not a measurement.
{"material": "P6/mmm YSi₂(11-20) on R-3m MoB₂(01-12)", "family": "joints between two conductors", "design": {"substrate": "MoB2", "film": "YSi2 P6/mmm", "fit": 1}, "method": "One abrupt interface between two stoichiometric slabs in vacuum, at 0 K, with the film strained to the substrate. Indices are on the axes of each space group's standard setting. Each crystal was relaxed beforehand in r²SCAN+rVV10 in VASP. The learned potential PET-MAD ranked its faces and endings, and with D3 chose the arrangement, and but for magnetic metals and some other magnets set the film's thinning and inner displacements and each slab's far face, which DFT holds as they are. r²SCAN+rVV10 in our DFT code (PAW, 480 eV, dipole correction) relaxed up to 6 Å on each side of the interface, and the same atoms of each slab alone, for up to three pairs of endings. The values are those of the pair with the highest work of separation less the cost of its two cuts, which is the potential's less what the bare slabs gain in DFT.", "check_against_measurements": {"summary": "The works were compared with published values for 30 pairs. The 6 pairs of solid elements, whose values rest on estimated surface energies, were 0.27 J/m² off (root mean square), but the 24 of a metal on a carbide, nitride or boride, mostly measured as liquid drops and then raised by 28% (the median by which the solid metals' calculated surface energies exceed their liquids' measured surface tensions), were 1.3 J/m² too high on average, and their differences hardly beat predicting none (1.15 against 1.26 J/m²). The work functions of 41 faces, nearly all of elements, were 0.31 eV off, and 0.11 eV too low on average. Works between other compounds, and the distance, are unchecked. About a fifth of the library was added after this comparison: most of its magnets, ordered alloys and semimetals, every crystal of over 24 atoms, and those with Pr, Nd or a noble gas.", "properties": {"work of separation": {"bar": "missed, with an error in a change of 1.18 J/m², against a bar of 0.45 and 1.44 for predicting no change", "least_change_taken_as_resolved": "1.45 J/m²"}, "contact potential": {"bar": "missed, with an error in a change of 0.41 eV, against a bar of 0.30 and 0.82 for predicting no change", "least_change_taken_as_resolved": "0.45 eV"}}}, "warnings": ["Nothing tests how far the two crystals would react in time, or whether this interface could be grown. Other faces, endings or oxygen contents can give very different values."], "substrate": {"formula": "MoB2", "space_group": "R-3m", "lattice_lengths_A": [3.009, 3.009, 20.905], "face": "(01-12)", "cells_in_the_ending": 1, "outer_planes_before_relaxing": "Mo, B₂ at 0.5 Å, B₂ at 1.3 Å, Mo at 1.8 Å", "on_the_relaxed_bare_face": "each element's outermost atom lies at a depth of 0.0 Å for Mo and 0.2 Å for B", "bare_work_function_eV": 4.26}, "film": {"formula": "YSi2", "space_group": "P6/mmm", "lattice_lengths_A": [4.067, 4.067, 3.975], "face": "(11-20)", "cells_in_the_ending": 1, "outer_planes_before_relaxing": "YSi₂, YSi₂ at 2.0 Å", "on_the_relaxed_bare_face": "each element's outermost atom lies at a depth of 0.0 Å for Si and 0.2 Å for Y", "note": "The lattice lengths are the unstrained crystal's, and the bare levels the strained film's.", "bare_work_function_eV": 3.84}, "fit": "3 cells of YSi₂(11-20) on 4 of MoB₂(01-12), with [1-100] along [01-1-1], in 86.5 Å² and 174 atoms; the film is strained by +2.0% and +0.9% in the plane and −1.7% along its normal", "values": {"work_of_separation_J_per_m2": 3.0, "shortest_distance_across_A": 2.13, "contact_potential_eV": -0.42}, "standard_errors": {}, "definitions": {"work_of_separation_J_per_m2": "The energy to part the interface into two relaxed slabs, with the film still strained.", "shortest_distance_across_A": "The shortest distance between an atom of the substrate and one of the film.", "contact_potential_eV": "The film's work function less the substrate's, on the bare faces that join."}, "search": ["the learned potential PET-MAD, with D3's dispersion, relaxed 32 placings, and has a work of separation of 3.11 J/m² for this one", "MoB₂ ends, before relaxing and in one cell of its face, in Mo, B₂ at 0.5 Å, B₂ at 1.3 Å, Mo at 1.8 Å", "YSi₂ ends, before relaxing and in one cell of its face, in YSi₂, YSi₂ at 2.0 Å"], "other_endings": [], "bonding": "shortest distance across 2.13 Å (Si–B, the film's atom first); contacts within 1.17 times their covalent radii and 0.7 Å of both atoms' shortest: Si–B 5.8 per nm² at 2.13–2.28 Å, Si–Mo 13.9 per nm² at 2.38–2.79 Å, Y–B 10.4 per nm² at 2.65–2.86 Å, Y–Mo 1.2 per nm² at 3.21 Å", "structure": {"cell_A": [[0.0, 7.182, 0.0], [-12.038, 0.0, 0.0], [0.0, 0.0, 38.4]], "symbols": "Mo B B B B Mo Mo B B B B Mo Mo B B B B Mo Mo B B B B Mo Mo B B B B Mo Mo B B B B Mo Mo B B B B Mo Mo B B B B Mo Mo B B B B Mo Mo B B B B Mo Mo B B B B Mo Mo B B B B Mo Mo B B B B Mo Mo B B B B Mo Mo B B B B Mo Mo B B B B Mo Mo B B B B Mo Mo B B B B Mo Mo B B B B Mo Mo B B B B Mo Y Si Si Y Si Si Y Si Si Y Si Si Y Si Si Y Si Si Y Si Si Y Si Si Y Si Si Y Si Si Y Si Si Y Si Si Y Si Si Y Si Si Y Si Si Y Si Si Y Si Si Y Si Si", "substrate_atoms": 120, "positions_from_the_learned_potential_A": [[-7.53, 2.58, 7.64], [-6.02, 4.21, 7.9], [-7.53, 0.44, 8.36], [-6.02, 1.18, 8.63], [-7.52, 4.58, 8.58], [-6.02, 6.18, 9.26], [-6.02, 3.13, 10.01], [-7.52, 4.82, 10.43], [-6.02, 0.98, 10.56], [-7.53, 1.8, 11.22], [-6.02, 5.08, 11.28], [-7.52, 6.81, 11.74], [-7.52, 3.75, 12.52], [-6.02, 5.48, 12.98], [-7.52, 1.61, 13.05], [-9.03, 2.42, 13.75], [-7.52, 5.74, 13.81], [-6.02, 0.27, 14.28], [-9.03, 4.4, 15.04], [-7.52, 6.12, 15.49], [-6.01, 2.24, 15.56], [-7.52, 3.06, 16.22], [-9.03, 6.38, 16.33], [-7.52, 0.9, 16.72], [-7.52, 5.04, 17.51], [-6.04, 6.66, 18.08], [-7.52, 2.93, 18.06], [-9.06, 3.68, 18.61], [-7.52, 6.95, 18.82], [-6.11, 1.51, 19.06], [-4.52, 2.58, 7.64], [-3.01, 4.21, 7.9], [-4.52, 0.44, 8.36], [-3.01, 1.18, 8.63], [-4.51, 4.58, 8.58], [-3.01, 6.18, 9.26], [-3.01, 3.13, 10.01], [-4.52, 4.82, 10.43], [-3.01, 0.98, 10.56], [-4.52, 1.8, 11.22], [-3.01, 5.08, 11.28], [-4.51, 6.81, 11.74], [-4.51, 3.75, 12.52], [-3.01, 5.48, 12.98], [-4.51, 1.61, 13.05], [-6.02, 2.42, 13.75], [-4.51, 5.74, 13.81], [-3.01, 0.27, 14.28], [-6.01, 4.4, 15.04], [-4.5, 6.12, 15.52], [-3.0, 2.23, 15.57], [-4.5, 3.06, 16.22], [-6.01, 6.38, 16.33], [-4.52, 0.9, 16.81], [-4.5, 5.05, 17.54], [-3.03, 6.74, 18.2], [-4.53, 2.86, 18.01], [-5.99, 3.68, 18.61], [-4.59, 6.94, 18.95], [-3.14, 1.56, 19.33], [-1.51, 2.58, 7.64], [-0.0, 4.21, 7.9], [-1.51, 0.44, 8.36], [-0.0, 1.18, 8.63], [-1.51, 4.58, 8.58], [-12.04, 6.18, 9.26], [-0.0, 3.13, 10.01], [-1.51, 4.82, 10.43], [-0.0, 0.98, 10.56], [-1.51, 1.8, 11.22], [-0.0, 5.08, 11.28], [-1.5, 6.81, 11.74], [-1.5, 3.75, 12.52], [-0.0, 5.48, 12.98], [-1.5, 1.61, 13.05], [-3.01, 2.42, 13.75], [-1.5, 5.74, 13.81], [-0.0, 0.27, 14.28], [-3.0, 4.4, 15.06], [-1.5, 6.11, 15.55], [-0.0, 2.23, 15.57], [-1.5, 3.04, 16.23], [-3.0, 6.39, 16.39], [-1.5, 0.88, 16.85], [-1.5, 5.05, 17.64], [-12.02, 6.74, 18.2], [-1.51, 2.8, 18.01], [-3.03, 3.64, 18.58], [-1.5, 6.95, 19.09], [-11.9, 1.56, 19.33], [-10.54, 2.58, 7.64], [-9.03, 4.21, 7.9], [-10.54, 0.44, 8.36], [-9.03, 1.18, 8.63], [-10.53, 4.58, 8.58], [-9.03, 6.18, 9.26], [-9.03, 3.13, 10.01], [-10.53, 4.82, 10.43], [-9.03, 0.98, 10.56], [-10.54, 1.8, 11.22], [-9.03, 5.08, 11.28], [-10.53, 6.81, 11.74], [-10.53, 3.75, 12.52], [-9.03, 5.48, 12.98], [-10.53, 1.61, 13.05], [-12.04, 2.42, 13.75], [-10.53, 5.74, 13.81], [-9.03, 0.27, 14.28], [-0.01, 4.4, 15.06], [-10.55, 6.12, 15.52], [-9.03, 2.24, 15.56], [-10.54, 3.06, 16.22], [-0.01, 6.39, 16.39], [-10.52, 0.9, 16.81], [-10.55, 5.05, 17.54], [-9.01, 6.66, 18.08], [-10.51, 2.86, 18.01], [-12.02, 3.64, 18.58], [-10.46, 6.94, 18.95], [-8.93, 1.5, 19.06], [-7.52, 1.43, 30.49], [-9.52, 6.27, 30.76], [-9.53, 3.77, 30.75], [-7.52, 5.02, 28.73], [-9.53, 2.65, 28.69], [-9.53, 0.2, 28.69], [-7.52, 1.42, 26.69], [-9.53, 6.19, 26.7], [-9.52, 3.84, 26.69], [-7.52, 4.98, 24.73], [-9.46, 2.55, 24.72], [-9.5, 0.19, 24.66], [-7.52, 1.4, 22.35], [-9.48, 6.16, 22.64], [-9.52, 3.79, 22.74], [-7.52, 4.75, 20.66], [-10.04, 3.07, 20.58], [-10.0, 0.45, 20.91], [-11.54, 1.43, 30.49], [-1.5, 6.27, 30.76], [-1.5, 3.77, 30.75], [-11.53, 5.02, 28.73], [-1.5, 2.65, 28.69], [-1.5, 0.2, 28.69], [-11.53, 1.42, 26.69], [-1.5, 6.19, 26.7], [-1.5, 3.84, 26.69], [-11.52, 5.01, 24.69], [-1.5, 2.7, 24.71], [-1.5, 0.31, 24.79], [-11.6, 1.57, 22.92], [-1.5, 6.26, 22.82], [-1.5, 3.87, 22.62], [-11.75, 5.43, 20.63], [-1.5, 3.28, 20.17], [-1.5, 0.65, 21.02], [-3.51, 1.43, 30.49], [-5.51, 6.27, 30.76], [-5.51, 3.77, 30.75], [-3.51, 5.02, 28.73], [-5.52, 2.65, 28.69], [-5.51, 0.2, 28.69], [-3.51, 1.42, 26.69], [-5.51, 6.19, 26.7], [-5.51, 3.84, 26.69], [-3.52, 5.01, 24.69], [-5.58, 2.55, 24.72], [-5.54, 0.19, 24.67], [-3.44, 1.57, 22.93], [-5.55, 6.16, 22.64], [-5.52, 3.78, 22.74], [-3.3, 5.42, 20.64], [-5.01, 3.06, 20.58], [-5.05, 0.45, 20.91]], "relaxed_positions_A": [[-7.53, 2.58, 7.64], [-6.02, 4.21, 7.9], [-7.53, 0.44, 8.36], [-6.02, 1.18, 8.63], [-7.52, 4.58, 8.58], [-6.02, 6.18, 9.26], [-6.02, 3.13, 10.01], [-7.52, 4.82, 10.43], [-6.02, 0.98, 10.56], [-7.53, 1.8, 11.22], [-6.02, 5.08, 11.28], [-7.52, 6.81, 11.74], [-7.52, 3.75, 12.52], [-6.02, 5.48, 12.98], [-7.52, 1.61, 13.05], [-9.03, 2.42, 13.75], [-7.52, 5.74, 13.81], [-6.02, 0.27, 14.28], [-9.03, 4.39, 15.04], [-7.52, 6.13, 15.49], [-6.02, 2.24, 15.56], [-7.52, 3.05, 16.21], [-9.04, 6.38, 16.33], [-7.52, 0.89, 16.74], [-7.52, 5.06, 17.52], [-6.03, 6.68, 18.08], [-7.52, 2.92, 18.07], [-9.05, 3.68, 18.61], [-7.52, 6.97, 18.8], [-6.1, 1.53, 19.08], [-4.52, 2.58, 7.64], [-3.01, 4.21, 7.9], [-4.52, 0.44, 8.36], [-3.01, 1.18, 8.63], [-4.51, 4.58, 8.58], [-3.01, 6.18, 9.26], [-3.01, 3.13, 10.01], [-4.52, 4.82, 10.43], [-3.01, 0.98, 10.56], [-4.52, 1.8, 11.22], [-3.01, 5.08, 11.28], [-4.51, 6.81, 11.74], [-4.51, 3.75, 12.52], [-3.01, 5.48, 12.98], [-4.51, 1.61, 13.05], [-6.02, 2.42, 13.75], [-4.51, 5.74, 13.81], [-3.01, 0.27, 14.28], [-6.02, 4.39, 15.04], [-4.49, 6.13, 15.52], [-3.01, 2.22, 15.57], [-4.51, 3.05, 16.21], [-6.01, 6.38, 16.33], [-4.51, 0.91, 16.82], [-4.51, 5.07, 17.56], [-3.02, 6.75, 18.21], [-4.53, 2.87, 18.03], [-6.0, 3.68, 18.61], [-4.58, 6.96, 18.97], [-3.14, 1.6, 19.38], [-1.51, 2.58, 7.64], [-0.0, 4.21, 7.9], [-1.51, 0.44, 8.36], [-0.0, 1.18, 8.63], [-1.51, 4.58, 8.58], [-12.04, 6.18, 9.26], [-0.0, 3.13, 10.01], [-1.51, 4.82, 10.43], [-0.0, 0.98, 10.56], [-1.51, 1.8, 11.22], [-0.0, 5.08, 11.28], [-1.5, 6.81, 11.74], [-1.5, 3.75, 12.52], [0.0, 5.48, 12.98], [-1.5, 1.61, 13.05], [-3.01, 2.42, 13.75], [-1.5, 5.74, 13.81], [0.0, 0.27, 14.28], [-3.0, 4.4, 15.05], [-1.5, 6.12, 15.55], [-0.0, 2.22, 15.57], [-1.5, 3.03, 16.23], [-3.0, 6.41, 16.4], [-1.5, 0.89, 16.87], [-1.5, 5.05, 17.64], [-12.02, 6.75, 18.21], [-1.5, 2.82, 18.03], [-3.01, 3.65, 18.59], [-1.5, 6.97, 19.09], [-11.91, 1.6, 19.38], [-10.54, 2.58, 7.64], [-9.03, 4.21, 7.9], [-10.54, 0.44, 8.36], [-9.03, 1.18, 8.63], [-10.53, 4.58, 8.58], [-9.03, 6.18, 9.26], [-9.03, 3.13, 10.01], [-10.53, 4.82, 10.43], [-9.03, 0.98, 10.56], [-10.54, 1.8, 11.22], [-9.03, 5.08, 11.28], [-10.53, 6.81, 11.74], [-10.53, 3.75, 12.52], [-9.03, 5.48, 12.98], [-10.53, 1.61, 13.05], [-12.04, 2.42, 13.75], [-10.53, 5.74, 13.81], [-9.03, 0.27, 14.28], [-0.01, 4.4, 15.05], [-10.55, 6.13, 15.52], [-9.03, 2.24, 15.56], [-10.54, 3.05, 16.21], [-0.01, 6.41, 16.4], [-10.53, 0.91, 16.82], [-10.54, 5.07, 17.56], [-9.02, 6.68, 18.08], [-10.51, 2.87, 18.03], [-12.04, 3.65, 18.59], [-10.47, 6.96, 18.97], [-8.94, 1.53, 19.08], [-7.53, 1.47, 30.55], [-9.53, 6.31, 30.82], [-9.53, 3.81, 30.81], [-7.53, 5.06, 28.79], [-9.53, 2.69, 28.75], [-9.53, 0.25, 28.75], [-7.53, 1.47, 26.75], [-9.53, 6.23, 26.76], [-9.53, 3.88, 26.75], [-7.52, 4.98, 24.8], [-9.48, 2.57, 24.8], [-9.51, 0.19, 24.72], [-7.52, 1.4, 22.59], [-9.52, 6.17, 22.69], [-9.51, 3.81, 22.8], [-7.52, 4.86, 20.73], [-9.96, 3.04, 20.68], [-9.93, 0.43, 20.95], [-11.54, 1.47, 30.55], [-1.5, 6.31, 30.82], [-1.51, 3.81, 30.81], [-11.54, 5.06, 28.79], [-1.51, 2.69, 28.75], [-1.51, 0.25, 28.75], [-11.54, 1.47, 26.75], [-1.5, 6.23, 26.76], [-1.5, 3.88, 26.75], [-11.52, 5.06, 24.79], [-1.51, 2.71, 24.79], [-1.5, 0.3, 24.8], [-11.59, 1.58, 22.95], [-1.5, 6.24, 22.82], [-1.5, 3.86, 22.69], [-11.71, 5.38, 20.69], [-1.5, 3.29, 20.27], [-1.5, 0.62, 21.06], [-3.52, 1.47, 30.55], [-5.52, 6.31, 30.82], [-5.52, 3.81, 30.81], [-3.51, 5.06, 28.79], [-5.52, 2.69, 28.75], [-5.52, 0.25, 28.75], [-3.51, 1.47, 26.75], [-5.52, 6.23, 26.76], [-5.51, 3.88, 26.75], [-3.52, 5.06, 24.79], [-5.57, 2.57, 24.8], [-5.53, 0.19, 24.72], [-3.46, 1.58, 22.95], [-5.53, 6.17, 22.69], [-5.53, 3.81, 22.81], [-3.34, 5.38, 20.69], [-5.09, 3.04, 20.68], [-5.12, 0.43, 20.95]], "largest_force_eV_per_A": 0.014}, "run_times": ["structure search with the learned potential PET-MAD and D3 (174 atoms): 239 s on 16 vCPUs (Intel Xeon).", "r²SCAN+rVV10 relaxation of a slab in our DFT code, 3 runs (54 to 174 atoms): 27 to 318 s each on 16 vCPUs (AMD EPYC).", "r²SCAN+rVV10 single point of a slab in our DFT code (174 atoms): 224 s on 60 vCPUs (AMD EPYC).", "r²SCAN+rVV10 single point of a slab in our DFT code, 2 runs (54 to 120 atoms): 40 to 150 s each on 16 vCPUs (AMD EPYC)."]}